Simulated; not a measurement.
{"formula": "SrSiO3", "space_group": "Pm-3m", "property": "point defect", "of": {"defect": "interstitial O"}, "method": {"name": "DD-RSH-CAM supercell at one k-point, with the atoms held where r²SCAN left them after a search in PBEsol, and corrected for its size", "program": "VASP 6.6.1, with our DFT code for the band gap and the permittivities, and pydefect 0.10.1 for the correction"}, "notes": ["Only its likeliest places were calculated, so a lower one may have been missed. Only the nearest neighbours are listed, so longer bonds may be left out.", "In our tests on nine oxides of Zn, Cd or main-group metals, DD-RSH-CAM's gap was always wider than the measured one, by 0.7 eV on average. So this gap may be too wide, and levels may lie nearer one edge or both than is given.", "The remaining notes are on the crystal's structure and ground state.", "The gap in r²SCAN is typically 20 to 30% too narrow, by our tests."], "caution": "Some of these results are doubtful; see the notes after them.", "structure": {"cell": {"a": 3.658}, "sites": [["Sr", "1a", 0, 0, 0], ["Si", "1b", 0.5, 0.5, 0.5], ["O", "3c", 0, 0.5, 0.5]], "relaxed_in": "r²SCAN", "starting_structure": "a calculated one from the Materials Project"}, "values": {"host_band_gap_eV": 6.14, "stable_charges": [0, -2], "transition_levels": [{"charges": "0/-2", "above_valence_band_eV": 5.34, "below_conduction_band_eV": 0.8}]}, "ground_state": {"method": "r²SCAN", "program": "our DFT code", "energy_above_hull_meV_per_atom": 278, "magnetic_order": "none"}, "notes_on_the_results": {"notes": ["Charges from +2 to −2 were calculated, in a supercell of 80 atoms whose images lie 10.3 Å apart. There, at one mean-value k-point, away from Γ, VASP relaxed 16 defect structures with PBEsol, and then, with r²SCAN, the best at each charge that the defect held. A relaxation stops, often at its first step in the second functional, once it is predicted to gain under 4 meV more in the first or 8 meV in the second, and that gain is counted. One that runs out of steps may have up to 50 meV left. The size correction (after Kumagai and Oba) uses a static permittivity of 21.", "VASP then ran DD-RSH-CAM on six of the defect's structures and on the perfect cell, with the atoms held. Those are the states that were stable in r²SCAN or might become so, and the hybrid hasn't tested any other charge. The valence-band top is the perfect cell's highest level, moved by r²SCAN's step from its k-point to the true top, and the gap of 6.1 eV is DD-RSH-CAM's by our DFT code. DD-RSH-CAM's share of exact exchange falls from 100% at short range to 27% at long range, which is the inverse of the crystal's electronic permittivity, and is half way between at 0.3 Å.", "As the Fermi level rises through the gap, the defect's charge goes from 0 to −2. (0/−2) lies 5.34 eV above the valence-band top and 0.80 eV below the conduction-band bottom. It takes more than one electron at once (negative U), and there the charge −1 lies 0.63 eV higher. No positive state was found to be stable in the gap (though the crossing (+2/0) lies only 0.14 eV inside the valence band).", "Counting from the valence-band top, the study from r²SCAN's energies, in HSE06's gap of 4.7 eV, has (0/−2) at 4.42 eV. That puts (0/−2) 0.29 eV below HSE06's conduction-band bottom.", "At a charge of −2, it has 2 Si at 1.69 Å, 1 O at 2.04 Å and 2 Sr at 2.20 Å, and one O atom has moved 0.9 Å away from it. At a charge of 0, it has 1 O at 1.43 Å and 1 Si at 1.69 Å, and one O atom has moved 0.7 Å away from it.", "At a charge of 0, DD-RSH-CAM leaves a force of 2.3 eV/Å, net of any in the perfect cell, on an atom, so that state might gain up to some tenths of an eV by relaxing.", "The remaining notes are on the crystal's structure and ground state.", "The crystal lies 278 meV per atom above another structure of this formula, a measured one (COD 2006166) in space group C2/c."], "on_the_method": {"known_error": "This sort of defect wasn't checked systematically, but donors' levels deeper than 0.1 eV were 0.4 eV from measured ones on average, and anion vacancies' 0.2 eV."}}, "run_times": {"this_property": ["Our DFT code, r²SCAN DFPT permittivity and Born charges with their ground state (5 atoms, 256 k-points, further k-points of its own for the field's response): 7 s on 4 vCPUs (Intel Xeon Platinum 8259CL).", "Our DFT code, RPA@r²SCAN dielectric matrix at one q-point with its ground state (5 atoms, 3×3×3 k-mesh, 439 empty bands, 150 eV screening cutoff): 4 s on 4 vCPUs (AMD EPYC).", "Our DFT code, DD-RSH-CAM single point (5 atoms, 5×5×5 k-mesh): 7 s on 16 vCPUs (AMD EPYC).", "Our DFT code, DD-RSH-CAM's screened stand-in single point with band energies (5 atoms, 5×5×5 k-mesh, bands at 1 k-point): 9 s on 16 vCPUs (AMD EPYC).", "Our DFT code, r²SCAN single point (5 atoms, 256 k-points): 5 s on 4 vCPUs (Intel Xeon Platinum 8259CL).", "Our DFT code, HSE06 single point with band energies (5 atoms, 5×5×5 k-mesh, bands at 1 k-point): 6 s on 16 vCPUs (AMD EPYC).", "Our DFT code, r²SCAN single point with band energies (5 atoms, 500 k-points, bands at 4 k-points): 5 s on 4 vCPUs (AMD EPYC).", "Our DFT code, r²SCAN DFPT Γ-point phonons, permittivity and Born charges with their ground state (5 atoms, 256 k-points, further k-points of its own for the field's response): 11 s on 4 vCPUs (AMD EPYC).", "pydefect, finite-size charge corrections, 26 runs: 2 s each on 4 vCPUs (Intel Xeon), summing to 52 s.", "Its runs, timed or not, include those on the perfect crystal, and the semilocal search for the defect's structures."]}}